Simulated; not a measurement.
{"formula": "GeS", "space_group": "Pnma", "property": "the cohesive energy", "method": {"name": "diffusion Monte Carlo on cohesion, starting from the crystal as relaxed in r²SCAN+rVV10", "program": "QMCPACK 4.4.0; Quantum ESPRESSO 7.5", "as_run": ["QMCPACK calculated the energy by diffusion Monte Carlo, with the nodes of LDA's orbitals, for the structure that r²SCAN+rVV10 relaxed, and moved no atom."], "by_quantity": ["cohesive energy: diffusion Monte Carlo"], "in_general": "Fixed-node diffusion Monte Carlo on LDA's orbitals with ccECP pseudopotentials, extrapolated from two supercells and two time steps, without vibrations or spin–orbit coupling. In our tests this set-up missed twelve simple crystals' measurements without zero-point energy (Goldzak et al., 2022) by 0.05 eV per atom on average and 0.12 at most. r²SCAN's average was 0.06. This set-up missed some compounds of Ti or later groups' metals by up to 0.8. Quantum ESPRESSO gives the crystal's orbitals and size corrections, and QMCPACK its energy. The free atoms are QMCPACK's on PySCF's orbitals, or PySCF's alone for H, Li, Be, Na and Mg. Our own scripts extrapolate the energies.", "caveats": ["In our tests, compounds of Ga, Ge, In, Sn, Pb and Bi, whose pseudopotentials have the outer d shell in the core, were bound from 0.5 eV too strongly to 1.2 too weakly for each such atom, so the cohesive energy of GeS may be off by up to 0.60 eV per atom, beyond its error.", "Spin–orbit coupling, which is left out, lowers the free atoms by about 0.07 eV per atom, by measured or calculated levels, so the cohesive energy of GeS is too high by up to about that much, here and in a functional alike.", "The error is that of the walks' statistics and of the extrapolation from two supercells to an endless crystal, with an allowance for the fixed nodes and the pseudopotentials. That allowance, 0.06 eV per atom, mostly cancels between two forms of one formula. But a run scatters by about 0.02, or about its statistical error where that is larger, and such scatter doesn't cancel."]}, "notes": ["QMCPACK calculated the energy by diffusion Monte Carlo, with the nodes of LDA's orbitals, for the structure that r²SCAN+rVV10 relaxed, and moved no atom.", "The error is that of the walks' statistics and of the extrapolation from two supercells to an endless crystal, with an allowance for the fixed nodes and the pseudopotentials. That allowance, 0.06 eV per atom, mostly cancels between two forms of one formula. But a run scatters by about 0.02, or about its statistical error where that is larger, and such scatter doesn't cancel. The statistical error is a chosen aim, which longer walks would lower."], "values": {"cohesive_energy_by_diffusion_Monte_Carlo_in_eV_per_atom": 3.63, "correction_by_diffusion_Monte_Carlo_to_the_cohesive_energy_in_eV_per_atom": null}, "structure": {"cell": {"a": 10.574, "b": 3.604, "c": 4.424}, "sites": [["Ge", "4c", 0.1244, 0.25, 0.1302], ["S", "4c", 0.3476, 0.25, 0.9902]], "relaxed_in": "r²SCAN+rVV10", "starting_structure": "a measured one from the Crystallography Open Database"}, "notes_on_the_results": {"notes": ["Cohesive energy by diffusion Monte Carlo: 3.63 ± 0.07 eV per atom, from free atoms with the same pseudopotentials, without zero-point motion.", "r²SCAN+rVV10 itself gives 3.85 eV per atom. The difference, −0.22, doesn't count as a correction, since this set-up may have a larger error for such a compound.", "The walks were in supercells of 16 and 48 atoms at a time step of 0.025 Ha⁻¹, and in the smaller at 0.05 too. Their cohesive energies were first corrected in LDA, by −0.065 and −0.043 eV per atom for their k-points, and by −0.374 and −0.125 for their size, after Kwee, Zhang and Krakauer (2008). The extrapolation to an endless crystal then changes the larger's by −0.006, and that to no time step by +0.008. The walks' statistics alone give an error of 0.020. In our tests, compounds of Ga, Ge, In, Sn, Pb and Bi, whose pseudopotentials have the outer d shell in the core, were bound from 0.5 eV too strongly to 1.2 too weakly for each such atom, so the cohesive energy of GeS may be off by up to 0.60 eV per atom, beyond its error. Spin–orbit coupling, which is left out, lowers the free atoms by about 0.07 eV per atom, by measured or calculated levels, so the cohesive energy of GeS is too high by up to about that much, here and in a functional alike."], "on_the_method": {"uncertainty_of_the_calculation": {"cohesive energy": "0.07 eV per atom"}}}, "run_times": {"this_calculation": ["Quantum ESPRESSO, LDA ground states without and with the KZK finite-size correction (8 atoms, 72 k-points, 110 Ry cutoff): 37 s on 16 vCPUs (AMD EPYC)."]}}